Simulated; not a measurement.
{"formula": "LaRuSbO", "space_group": "P4/nmm", "property": "plasma frequency and Fermi velocity", "method": {"name": "r²SCAN", "program": "The DFT code and BoltzTraP2 26.3.1", "known_error": "In our tests on 28 metals, its plasma frequencies missed the measured ones by 13% in the median and were mostly too high, most of all in the magnets Fe and FeSn, at 1.7 and 2.6 times the measured."}, "notes": ["BoltzTraP2 interpolated the bands from 312 irreducible k-points. The sums over the Fermi surface are at 300 K, without spin–orbit coupling. The plasma frequency is Drude's, unscreened. All electrons are taken to have one mean free path λ, which isn't calculated. Correlations that make electrons heavier are left out."], "structure": {"origin_choice": 2, "cell": {"a": 4.257, "c": 8.922}, "sites": [["La", "2c", 0.25, 0.25, 0.3727], ["Ru", "2a", 0.75, 0.25, 0], ["Sb", "2c", 0.25, 0.25, 0.8377], ["O", "2b", 0.75, 0.25, 0.5]], "relaxed_in": "r²SCAN", "starting_structure": "a calculated one from the Alexandria database"}, "values": {"plasma_frequency_eV": 2.4, "rms_fermi_velocity_1e5_m_per_s": 3.94, "resistivity_times_mean_free_path_1e-16_ohm_m2": 34.8, "lowest_plasma_frequency_eV": 0.29, "highest_plasma_frequency_eV": 2.93, "resistivity_times_mean_free_path_along_best_axis_1e-16_ohm_m2": 23.3, "resistivity_times_mean_free_path_along_worst_axis_1e-16_ohm_m2": null}, "ground_state": {"method": "r²SCAN", "program": "dft", "energy_above_hull_meV_per_atom": 21, "magnetic_order": "none"}, "notes_on_the_results": {"notes": ["The plasma frequency is 2.93 eV in the ab plane and 0.29 along c, with a root mean square of 2.40. On their own k-mesh, these sums have 0.29 states per eV and atom at the Fermi level.", "The resistivity times λ is 23.3 × 10⁻¹⁶ Ω m² in the ab plane and 2600 along c, with a harmonic mean of 34.8. A product of over 999 isn't given as a value, since it is only rough, and the k-mesh's noise can make it far too low."]}, "run_times": {"this_property": ["r²SCAN single point with band energies, 2 runs (8 atoms, 294 k-points): 13 s (bands at 60 k-points) and 17 s (bands at 126 k-points) on 4 vCPUs (AMD EPYC).", "r²SCAN single point with band energies, 3 runs (8 atoms, 294 k-points): from 9 s to 12 s (both of those: bands at 320 k-points) on 16 vCPUs (AMD EPYC), summing to 31 s.", "BoltzTraP2, band interpolation and Boltzmann transport, 3 runs (8 atoms, 6 bands): from 2 s (126 irreducible k-points) to 3 s (312 irreducible k-points) on 4 vCPUs (AMD EPYC), summing to 8 s.", "Together these used 11 vCPU-minutes."]}}